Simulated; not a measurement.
{"fragment": "HCl", "formula": "HCl", "covered_by": "Cl*, 4 in the cell, or 4.0 a nm²", "face": "Rh(111)", "about": "Part of a network of reactions for the thermal atomic layer deposition of Rh on itself. The slab was cut from the crystal at rev-vdW-DF2's lattice (a = 3.811 Å), and is 6.6 Å thick, with its lowest 50% of atoms held. In rev-vdW-DF2's tests of this slab with Cl, CO and an adatom, a finer k-mesh than the energies' moved an energy of adsorption by up to 0.01 eV (0.6%), a wider cell (where the site was the same) by 0.04 eV (2.1%), and more held layers by 0.06 eV (3.0%), where the percentages are of those energies' mean size. The clean slab has no moment in rev-vdW-DF2, but r²SCAN+rVV10 has a magnetic state that is 3 meV an atom lower, which isn't used.", "method": "Plane-wave PAW DFT in our DFT code. rev-vdW-DF2 made the structures and vibrations, from starts that learned potentials proposed, and r²SCAN+rVV10, optB88-vdW and RPBE are single points on those structures. optB88-vdW is close kin to rev-vdW-DF2, so their agreement shows little. RPBE has no dispersion, so it binds large fragments too weakly, to the slab and to each other. A star marks what is adsorbed. Energies are electronic, with no zero-point energy unless they say so. PET-MAD ran with D3 dispersion. The slab is Rh64, with its lowest 32 atoms held, in a cell of 1.01 nm² by 22.5 Å, with a dipole correction. Its k-mesh is 2×2 shifted for structures and 3×3 shifted for energies, which are extrapolated from a Gaussian smearing of 0.2 eV. Each energy had a search for lower electronic states. rev-vdW-DF2's also tested for a magnet, and the other methods have spin only where it found one. In a bond or a structure the slab's atoms are marked (s) and the layer's (l), and z is from the slab's highest atom under the layer alone. Atoms count as bonded within 1.22 times the sum of their covalent radii plus 0.1 Å, and hollows of different stacking aren't told apart. Wavenumbers are with the slab held still, so by the reduced mass the stretch of a bond to one of its atoms is too low, by up to about half where that atom is much the lighter. The layer is held still too, so the stretch of a heavy atom's bond to one of its light atoms can be several times too low. The layer's copies are spectators, and whatever the equation names is added to them. Every structure has that same count, which stay whole on the slab but are arranged anew, and its energy is taken against the layer alone, as its own search arranged it, which needn't be the lowest way. What is added can squeeze the spectators into the rest of a small cell, which can cost more than on a wide face at this coverage. Only a metal atom that is added, bare or in a complex, may bond to spectators, and not if one of its ligands is their like. Any other bond to one counts as another species, and so as another step. Whether such a layer would form, or last at a process's temperature, isn't tested here.", "the_layer_alone_in_rev-vdW-DF2": {"copies_by_their_bonds": {"Cl to 3 Rh": 4}}, "known_errors": ["Against 9 binding energies of H, O and small molecules on Ru, Rh and Ir, derived from measurements, the mean absolute error was 0.33 eV (29% of the mean size) in rev-vdW-DF2, 0.49 (43%) in r²SCAN+rVV10, 0.33 (29%) in optB88-vdW and 0.29 (25%) in RPBE. In rev-vdW-DF2, all of them were too strong. RPBE's error is mostly that of NH₃ and two alkanes, which it binds too weakly or not at all. In rev-vdW-DF2, 7 differences between them of over 0.2 eV (0.61 on average) were 25% off, and 100% had the right sign. So rev-vdW-DF2 missed our pass mark (0.2 eV and 25%, with differences under 50% off and 85% right in sign). Trends between faces are barely tested. No measured case had a halogen, a precursor or a large ligand, or was on Mo or a compound.", "That check is of clean faces. Among spectators only two values were checked, water's binding among O on Ru and CO's barrier to burning among O on Rh (with 0.44 of a layer, against the measured 0.5), and the mean absolute error was 0.18 eV (20% of the mean size) in rev-vdW-DF2, 0.33 (37%) in r²SCAN+rVV10, 0.18 (21%) in optB88-vdW and 0.27 (30%) in RPBE. These are too few for a pass.", "A lower arrangement may exist. A fragment that is no step's reactant has seldom had such a start.", "Of 161 random states and tops on covered faces, a search twice as long from another seed found one lower by over 0.1 eV for 29 (18%), by 1.12 eV at most, and only a higher one for 25. It found one for 1 of the 2 that had none.", "In 14 random cases with no spin in the narrower cells, VASP's r²SCAN+rVV10 gave the saddles' heights over their two ends within 0.008 eV of this program's on average (1.0% of their mean size), and 0.04 eV at worst."], "search": "The learned potential PET-MAD relaxed 56 starts, and then 32 changes to the lowest. Some were set aside, as it broke up (9 starts). Another learned potential relaxed the lowest again. DFT relaxed 5 of the proposed structures.", "reaction": "HCl(g) → HCl*", "its_energy_eV": {"covered": {"rev-vdW-DF2": -0.31, "r²SCAN+rVV10": -0.45, "optB88-vdW": -0.33, "RPBE": 0.3, "range": "0.75 eV, 216% of their mean size (0.14 eV without RPBE)", "signs": "differ, but only by RPBE's"}, "clean": {"rev-vdW-DF2": -0.33, "r²SCAN+rVV10": -0.44, "optB88-vdW": -0.34, "RPBE": 0.16}}, "rise_from_the_clean_face_eV": {"rev-vdW-DF2": 0.02, "r²SCAN+rVV10": -0.01, "optB88-vdW": 0.01, "RPBE": 0.14, "range": "0.15 eV, of values near zero (0.03 eV without RPBE)", "signs": "too near zero to tell"}, "in_rev-vdW-DF2": {"bonded": "Cl to 1 Rh", "bonded_on_the_clean_face": "Cl to 1 Rh", "bonds_to_the_slab_Å": {"Cl1–Rh(s)": [2.64]}, "own_bonds_Å": {"Cl1–H2": 1.31}, "bader_charge_e": 0.06, "bader_charges_e": {"Cl1": -0.24, "H2": 0.3}, "work_function_eV": {"the_layer_alone": 5.21, "with_it": 5.0}, "wavenumbers_cm-1": "72 87 92 206 364 2636", "to_the_nearest_spectators_Å": ["H2–Cl(l) 2.68", "Cl1–Cl(l) 3.38", "Cl1–Cl(l) 3.46"], "structure_Å": "Cl1 0.00 0.00 2.65; H2 1.27 -0.29 2.61; Rh(s) -0.22 -0.18 0.02; Cl(l) 3.77 -0.96 1.88; Cl(l) -2.98 1.39 1.85; Cl(l) -0.25 -3.35 1.84"}, "doubts": ["Some of these results are doubtful; see the notes after them."], "notes_on_the_results": {"doubts": ["In rev-vdW-DF2 1 of 5 starts of HCl* didn't stay as they were. The lowest of those became Cl* + H*, 0.71 eV below the given state, which may be short-lived."]}, "run_times": ["a search for a fragment's layers with the learned potential PET-MAD (80 atoms): 1,320 s on 16 vCPUs (AMD EPYC).", "anneals by molecular dynamics, and relaxations with a learned potential, and not DFT (68 atoms): 90 s on one shared H100.", "relaxations with a learned potential, and not DFT, 2 runs (68 to 70 atoms): 1 to 2 s each on one shared H100.", "rev-vdW-DF2 relaxation of a slab in our DFT code, 9 runs (68 to 70 atoms): 31 to 180 s each on 16 vCPUs (AMD EPYC).", "rev-vdW-DF2 single point on a slab in our DFT code, with a search for lower electronic states, 3 runs (68 to 70 atoms): 21 to 275 s each on 16 vCPUs (AMD EPYC).", "a search for a fragment's poses with the learned potential PET-MAD (66 atoms): 140 s on 16 vCPUs (AMD EPYC).", "a search for a fragment's poses among spectators with the learned potential PET-MAD (70 atoms): 196 s on 16 vCPUs (AMD EPYC).", "r²SCAN+rVV10 single point on a slab in our DFT code, with a search for lower electronic states, 2 runs (68 to 70 atoms): 103 to 117 s each on 16 vCPUs (AMD EPYC).", "optB88-vdW single point on a slab in our DFT code, with a search for lower electronic states, 2 runs (68 to 70 atoms): 36 s each on 16 vCPUs (AMD EPYC).", "RPBE single point on a slab in our DFT code, with a search for lower electronic states, 2 runs (68 to 70 atoms): 25 to 30 s each on 16 vCPUs (AMD EPYC).", "rev-vdW-DF2 force constants of an adsorbate by finite differences in our DFT code (70 atoms): 115 s on 16 vCPUs (AMD EPYC)."]}